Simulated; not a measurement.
{"formula": "CaAgTeF", "space_group": "P4/nmm", "property": "electronic permittivity and Born charges", "method": {"name": "HSE06 perturbation theory, with the ions held, on the structure from r²SCAN", "program": "dft", "known_error": "In our tests of HSE06 on 19 crystals without moments, the electronic permittivity was typically 2% from the measured one, and at worst 35% too low."}, "notes": ["The indices and the reflectance, at normal incidence, hold well below the gap and above the vibrations, and the polarisability is by Clausius and Mossotti's relation. A single permittivity is a mean over directions, and the single index and the reflectance follow from the mean electronic permittivity. The principal indices are listed lowest first, and the birefringence is their spread.", "Tensors have x along a and y in the plane of a and b, and a Born tensor is that of the atom at its site's listed position, with a row for each direction of the field.", "The structure's stability wasn't tested in HSE06.", "The values leave out spin–orbit coupling.", "The remaining notes are on the crystal's structure and ground state.", "r²SCAN puts Cu's and Ag's filled d levels too high, so such a compound's gap is typically 0.6 to 1.1 eV too narrow, and can close.", "With spin–orbit coupling a gap in r²SCAN is usually too narrow, so it needn't be nearer the real one than the gap without."], "values": {"electronic_permittivity": 5.85, "refractive_index": 2.42, "principal_refractive_indices": [2.24, 2.503, 2.503], "birefringence": 0.264, "reflectance_below_the_gap": 0.172, "electronic_polarisability_Å3_per_formula_unit": 12.3, "electronic_permittivity_tensor": [[6.27, 0, 0], [0, 6.27, 0], [0, 0, 5.02]], "born_charges_e": [{"site": "Ag", "mean": 0.91, "tensor": [[1.02, 0, 0], [0, 1.02, 0], [0, 0, 0.7]]}, {"site": "Ca", "mean": 2.98, "tensor": [[2.74, 0, 0], [0, 2.74, 0], [0, 0, 3.48]]}, {"site": "Te", "mean": -2.03, "tensor": [[-2.31, 0, 0], [0, -2.31, 0], [0, 0, -1.49]]}, {"site": "F", "mean": -1.86, "tensor": [[-1.45, 0, 0], [0, -1.45, 0], [0, 0, -2.69]]}]}, "structure": {"origin_choice": 2, "cell": {"a": 4.147, "c": 9.682}, "sites": [["Ag", "2a", 0.75, 0.25, 0], ["Ca", "2c", 0.25, 0.25, 0.375], ["Te", "2c", 0.25, 0.25, 0.79], ["F", "2b", 0.75, 0.25, 0.5]], "relaxed_in": "r²SCAN", "starting_structure": "a calculated one from the Alexandria database"}, "ground_state": {"method": "r²SCAN", "program": "dft", "energy_above_hull_meV_per_atom": 38, "magnetic_order": "none"}, "run_times": {"this_property": ["HSE06 single point (8 atoms, 32 k-points): 11 s on 16 vCPUs (AMD EPYC).", "HSE06 DFPT permittivity and Born charges with their ground state (8 atoms, 32 k-points, 400-point k-mesh for the field's response in a reduced basis, 864-point k-mesh for the sum of the electric susceptibility, 18-point k-mesh for the exact exchange in that response): 7.2 min on 32 vCPUs (AMD EPYC).", "Together these used 3.9 vCPU-hours."]}}